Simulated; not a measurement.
{"formula": "Pd3In2Ga2", "space_group": "Immm", "property": "optical response and colour of a metal", "method": {"name": "r²SCAN", "program": "dft", "known_error": "In our tests on 21 metals, its reflectance near 633 nm missed the measured one by 4 percentage points in the median, but by 19 to 28 in copper, TiN and AuAl₂, and in an earlier test by 38 in VN."}, "notes": ["The spectrum is that of independent particles, without local fields or spin–orbit coupling. The free electrons' damping isn't calculated, but taken as 0.1 eV. The transitions between bands are smeared by 0.1 eV, and their lifetimes, which would smooth peaks and dips, are left out.", "A reflectance is a flat surface's at normal incidence, and the colour is that of its mirror reflection in daylight. They and ε are means over polarisations. The film is free-standing and has that mean ε, and the sunlight is AM1.5G. The sphere is far smaller than the wavelength, and a value for a range is a mean over photon energy. The dip is the lowest clear local minimum from 390 to 750 nm, and its place is only rough.", "The lowest plasmon is taken as the first energy at which ε₁ rises through zero with an ε₂ under 2, or under 5 if that zero is sharp. The strongest peak of energy loss can lie far higher. Over 8 eV ε₁ often grazes zero, so the plasmon can be many eV wide, and another zero could have counted. Its energy hasn't been tested against measurement."], "structure": {"cell": {"a": 4.206, "b": 4.609, "c": 12.741}, "sites": [["Pd", "2a", 0, 0, 0], ["Pd", "4i", 0, 0, 0.2382], ["In", "4j", 0.5, 0, 0.3818], ["Ga", "4j", 0.5, 0, 0.1208]], "relaxed_in": "r²SCAN", "starting_structure": "a calculated one from the Alexandria database"}, "values": {"unscreened_plasma_energy_of_free_electrons_eV": 6.26, "least_unscreened_plasma_energy_over_polarisations_eV": 4.98, "polarisation_of_plasmon_and_onset": "along a", "lowest_plasmon_eV": 12.9, "interband_onset_eV": null, "reflectance_percent": {"450 nm": 49, "550 nm": 61, "633 nm": 61, "650 nm": 61}, "permittivity_at_633_nm": {"ε1": -5.0, "ε2": 21}, "dip_in_reflectance": {"wavelength_nm": 420, "reflectance_percent": 46}, "interband_ε2": {"0.5 eV": 27, "0.75 eV": 33, "1 eV": 18, "1.25 eV": 17, "1.5 eV": 18, "2 eV": 20, "3 eV": 11, "5 eV": 7.3}, "plasmonic_quality_−ε1/ε2_at_633_nm": 0.24, "colour_CIELAB": {"L*": 82, "a*": -2, "b*": 10, "C*": 10}, "sunlight_absorbed_by_an_opaque_piece_percent": 36, "daylight_through_a_10_nm_film_percent": 27, "width_of_hyperbolic_range_eV": 0.0, "absorption_of_a_small_sphere_in_water_um2_per_um3": {"400 to 700 nm": 21, "700 to 1350 nm": 5.5}, "mean_interband_ε2_from_800_to_2500_nm": 23}, "ground_state": {"method": "r²SCAN", "program": "dft", "energy_above_hull_meV_per_atom": 82, "magnetic_order": "none"}, "notes_on_the_results": {"notes": ["The free electrons' plasma energy is 6.26 eV (7.1 along a, 6.5 along b and 5.0 along c). The plasmon is given for light polarised along a, where the crystal conducts best. That polarisation's ε₁ first rises through zero at 4.21 eV, but with an ε₂ of 5.6 that is too damped to count as a plasmon. The lowest zero that is sharp, or has little loss, is the plasmon at 12.90 eV.", "Up to 8 eV, the mean ε₂ of the transitions between bands has local peaks of 40 at 0.6 eV and 8.1 at 5.3 eV. For light polarised along a, the ε₂ of the transitions between bands is already over 1 at 0.3 eV, the lowest energy that is looked at, so no onset is given. A clear window, in which it stays under 1 just above the plasmon, is looked for only where the plasmon lies under 5 eV.", "At 633 nm, depending on the polarisation, it reflects 64% along a, 59% along b and 61% along c, a contrast of 5 points.", "The absorption of a small sphere of it in water has no strong, clear peak between 0.5 and 5 eV, but rises to 57 μm² per μm³ by 5 eV. The sphere's plasmon needs ε₁ near −3.5 and a small ε₂.", "From 4.21 eV to 5.04 eV, ε₁ is negative for one polarisation and positive for another, and that is the widest of several such stretches. But to count as hyperbolic it has to be larger in size than ε₂ in both, and no such range is 0.05 eV wide. Within that stretch it comes nearest at 4.42 eV, where ε is 0.93 + 5.6i along a, 0.37 + 5.9i along b and −1.1 + 6.7i along c."]}, "run_times": {"this_property": ["r²SCAN single point with independent-particle optics (7 atoms, 480 k-points, 240-point k-mesh for the optics, 107 bands, k·p interpolation between the k-points): 95 s on 4 vCPUs (Intel Xeon)."]}}